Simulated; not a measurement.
{"material": "amorphous Al₀.₇Ti₀.₃O₁.₆₅ on Ge", "family": "amorphous insulators on silicon, germanium and other cubic channels", "design": {"channel": "Ge", "host": "Al", "guest": "Ti", "share": 0.3, "nitrogen": 0}, "what": "one periodic stack of amorphous Al₀.₇Ti₀.₃O₁.₆₅ and Ge(001), with two interfaces", "formula": "Al38Ti16Ge88O105", "method": "A stack is periodic, with two abrupt interfaces on Ge(001), and has no native oxide, interlayer, hydrogen or fixed charge. The insulator has just enough extra anions to take the electrons of the faces' cut bonds. The insulator was melted and quenched between the faces by the learned potential PET-MAD, with every mass set to 25 u, under restraints that keep the channel whole, its back bonds free of anions, the anions apart and the film unpolarised. Then r²SCAN relaxed it for up to about eight steps at one k-point, with the channel's inner planes held, and lined up the two sides by the potentials at their atoms. The insulator's edges are medians over 6 cells of the glass alone, which PET-MAD quenched and r²SCAN relaxed. They are from PBE0 with 1/ε∞ of exact exchange, in one snapshot of PET-MAD's zero-point and 300 K vibrations. The channel's edges are HSE06's at r²SCAN's lattice, with the valence edge raised as spin–orbit coupling raises r²SCAN's. The code is our DFT code, but for the channel's lattice and spin–orbit shift and the glass's ε∞, which are VASP's.", "check_against_measurements": {"summary": "This method failed its check, against internal photoemission from one group on 12 channels and photoemission from seven groups on silicon. Between channels, a change in the insulator's conduction edge over the channel's valence edge was 0.68 eV off (root mean square), where 0.5 was allowed and predicting no change gives 0.70. A change of insulator was 0.69 eV off for electrons, against 0.64, and 0.87 for holes, against 0.92. Without silica, both were about twice as far off as predicting no change. Against internal photoemission, the conduction edges of insulators other than silica lay 0.5 eV too low on silicon, on average, and 0.5 eV too high on germanium. Barriers for holes were 0.7 eV too high on average, and Al₂O₃'s and HfO₂'s on silicon 0.9 to 2.3 eV too high. Nine of the alloy channels weren't compared, SiGe among them. The channel's gap, which the barrier for electrons subtracts, is unchecked, as are the density, the permittivity and the bonds.", "properties": {}}, "caveats": ["The potential feels no long-range field, and it sets where the ions near the interface end up, and so the interface's dipole. Melting eight pairs again in r²SCAN moved their mean barriers by up to 0.7 eV, and the standard errors leave that out.", "A stack has a gap if r²SCAN gives it over 0.3 eV at its one k-point. The others are averaged in, and the mean is unsound if they are the majority.", "By our own rule, a cell is partly crystallised if its cations' strongest Bragg peak is over half a perfect crystal's. Glassy ones have 0.15 to 0.4 of it, and some lie between.", "The hybrid's gaps of these glasses can miss those of real films by about 2 eV either way. Silica's is 9.9 eV against a measured 8.9 (Afanas'ev and Stesmans, 2000)."], "against_photoemission": "This very pair wasn't compared. In the check's Al₂O₃ on Ge, the insulator's conduction edge over the channel's valence edge is 0.58 eV above one group's measured value, and the barrier for holes is 0.48 eV above what follows from that group's gap of the insulator. This design may miss by another amount.", "this_stack": {"electron_barrier_ev": 1.474, "hole_barrier_ev": 3.973, "r2scan_gap_at_one_k_point_ev": 0.653}, "mean_of_all_stacks": {"electron_barrier_ev": 2.019, "hole_barrier_ev": 3.42, "percent_with_a_gap": 90.0}, "partly_crystallised": false, "strongest_bragg_peak_of_the_cations": 0.227, "mean_atom_of_the_channel_faces": {"bonds_to_insulator_anions": 2.25, "bonds_to_insulator_cations": 0.062, "bonds_along_the_face": 0.0, "share_with_under_four_bonds": 0.0}, "largest_force_left_ev_angstrom": 0.047, "quench_ps": 13.8, "structure_from_learned_potential": {"lattice_angstrom": [[11.361, 0.0, 0.0], [0.0, 11.361, 0.0], [0.0, 0.0, 31.951]], "sites_fractional": [["Ge", 0.9793, 0.9688, 0.4528], ["Ge", 0.2637, 0.2722, 0.4335], ["Ge", 0.9889, 0.4904, 0.438], ["Ge", 0.2178, 0.6926, 0.443], ["Ge", 0.4262, 0.9964, 0.4583], ["Ge", 0.7795, 0.2827, 0.4515], ["Ge", 0.4846, 0.4695, 0.4468], ["Ge", 0.7514, 0.7759, 0.4493], ["Ge", 0.1194, 0.3784, 0.393], ["Ge", 0.3726, 0.1169, 0.3976], ["Ge", 0.1192, 0.8627, 0.4051], ["Ge", 0.3791, 0.6128, 0.4002], ["Ge", 0.6327, 0.3709, 0.4026], ["Ge", 0.8748, 0.1235, 0.4074], ["Ge", 0.6085, 0.8946, 0.4068], ["Ge", 0.8625, 0.6334, 0.4024], ["Ge", 0.9946, 0.2409, 0.3565], ["Ge", 0.2426, 0.9913, 0.3571], ["Ge", 0.9957, 0.7471, 0.3568], ["Ge", 0.2515, 0.5015, 0.3533], ["Ge", 0.5046, 0.2474, 0.357], ["Ge", 0.7476, 0.998, 0.3592], ["Ge", 0.5049, 0.7535, 0.3589], ["Ge", 0.7476, 0.5016, 0.3569], ["Ge", 0.125, 0.125, 0.3111], ["Ge", 0.375, 0.375, 0.3111], ["Ge", 0.125, 0.625, 0.3111], ["Ge", 0.375, 0.875, 0.3111], ["Ge", 0.625, 0.125, 0.3111], ["Ge", 0.875, 0.375, 0.3111], ["Ge", 0.625, 0.625, 0.3111], ["Ge", 0.875, 0.875, 0.3111], ["Ge", 0.0, 0.0, 0.2667], ["Ge", 0.25, 0.25, 0.2667], ["Ge", 0.0, 0.5, 0.2667], ["Ge", 0.25, 0.75, 0.2667], ["Ge", 0.5, 0.0, 0.2667], ["Ge", 0.75, 0.25, 0.2667], ["Ge", 0.5, 0.5, 0.2667], ["Ge", 0.75, 0.75, 0.2667], ["Ge", 0.125, 0.375, 0.2222], ["Ge", 0.375, 0.125, 0.2222], ["Ge", 0.125, 0.875, 0.2222], ["Ge", 0.375, 0.625, 0.2222], ["Ge", 0.625, 0.375, 0.2222], ["Ge", 0.875, 0.125, 0.2222], ["Ge", 0.625, 0.875, 0.2222], ["Ge", 0.875, 0.625, 0.2222], ["Ge", 0.0, 0.25, 0.1778], ["Ge", 0.25, 0.0, 0.1778], ["Ge", 0.0, 0.75, 0.1778], ["Ge", 0.25, 0.5, 0.1778], ["Ge", 0.5, 0.25, 0.1778], ["Ge", 0.75, 0.0, 0.1778], ["Ge", 0.5, 0.75, 0.1778], ["Ge", 0.75, 0.5, 0.1778], ["Ge", 0.125, 0.125, 0.1333], ["Ge", 0.375, 0.375, 0.1333], ["Ge", 0.125, 0.625, 0.1333], ["Ge", 0.375, 0.875, 0.1333], ["Ge", 0.625, 0.125, 0.1333], ["Ge", 0.875, 0.375, 0.1333], ["Ge", 0.625, 0.625, 0.1333], ["Ge", 0.875, 0.875, 0.1333], ["Ge", 0.0063, 0.0005, 0.0897], ["Ge", 0.2461, 0.2546, 0.0839], ["Ge", 0.0063, 0.4988, 0.087], ["Ge", 0.2483, 0.7547, 0.0864], ["Ge", 0.4977, 0.9998, 0.0857], ["Ge", 0.754, 0.2461, 0.0897], ["Ge", 0.4976, 0.4992, 0.0897], ["Ge", 0.7417, 0.7585, 0.0907], ["Ge", 0.1331, 0.3918, 0.0347], ["Ge", 0.3646, 0.1162, 0.0383], ["Ge", 0.1283, 0.887, 0.0408], ["Ge", 0.3732, 0.6228, 0.0443], ["Ge", 0.6253, 0.3696, 0.0484], ["Ge", 0.8819, 0.1233, 0.0466], ["Ge", 0.6125, 0.8631, 0.0411], ["Ge", 0.8772, 0.6386, 0.052], ["Ge", 0.005, 0.244, 0.9973], ["Ge", 0.2251, 0.0184, 0.9837], ["Ge", 0.9741, 0.7788, 0.0049], ["Ge", 0.2967, 0.4996, 0.9834], ["Ge", 0.4975, 0.2551, 0.0], ["Ge", 0.7659, 0.9816, 0.0071], ["Ge", 0.5132, 0.7005, 0.9899], ["Ge", 0.7411, 0.5191, 0.014], ["Al", 0.5851, 0.174, 0.5207], ["O", 0.0424, 0.3353, 0.7855], ["Al", 0.8946, 0.3807, 0.7917], ["O", 0.4971, 0.7501, 0.8014], ["O", 0.3399, 0.9372, 0.9488], ["Al", 0.7648, 0.4941, 0.9245], ["O", 0.1645, 0.7116, 0.7163], ["O", 0.7362, 0.0176, 0.6423], ["O", 0.6348, 0.6065, 0.5776], ["Al", 0.9712, 0.5083, 0.866], ["Ti", 0.3242, 0.7134, 0.6894], ["Al", 0.6166, 0.8727, 0.816], ["Al", 0.6126, 0.6943, 0.8987], ["O", 0.23, 0.4989, 0.9308], ["Al", 0.7636, 0.6324, 0.7062], ["O", 0.7214, 0.9898, 0.8189], ["O", 0.2137, 0.0511, 0.6611], ["O", 0.894, 0.0892, 0.7917], ["O", 0.5554, 0.3629, 0.7434], ["O", 0.3013, 0.8866, 0.553], ["Al", 0.1786, 0.8169, 0.7577], ["O", 0.4134, 0.3819, 0.9752], ["O", 0.8946, 0.3876, 0.4653], ["O", 0.9613, 0.234, 0.9429], ["O", 0.6328, 0.0043, 0.7158], ["O", 0.9191, 0.5215, 0.8129], ["Al", 0.3741, 0.7981, 0.5157], ["O", 0.706, 0.2025, 0.6888], ["O", 0.2985, 0.0203, 0.8569], ["Al", 0.5326, 0.7136, 0.5979], ["Ti", 0.9826, 0.6239, 0.584], ["Ti", 0.6928, 0.9876, 0.589], ["O", 0.2845, 0.826, 0.6394], ["Ti", 0.3722, 0.2894, 0.6974], ["O", 0.4072, 0.6434, 0.7327], ["O", 0.5558, 0.0173, 0.9025], ["Ti", 0.6903, 0.2875, 0.7379], ["O", 0.9853, 0.6554, 0.8776], ["O", 0.5465, 0.2308, 0.9448], ["Ti", 0.076, 0.5925, 0.6907], ["Al", 0.5583, 0.1175, 0.684], ["O", 0.2974, 0.8734, 0.7207], ["Al", 0.3759, 0.9063, 0.8288], ["O", 0.4324, 0.8437, 0.4683], ["O", 0.7574, 0.6394, 0.9034], ["O", 0.5027, 0.8053, 0.6966], ["O", 0.6131, 0.1179, 0.5721], ["O", 0.1402, 0.1644, 0.9794], ["Ti", 0.0447, 0.0814, 0.7723], ["O", 0.4451, 0.6486, 0.6362], ["Al", 0.1839, 0.7234, 0.837], ["Al", 0.4987, 0.5099, 0.7368], ["Al", 0.0951, 0.1583, 0.9202], ["O", 0.1146, 0.5752, 0.4644], ["Al", 0.9452, 0.6551, 0.7831], ["O", 0.6284, 0.6069, 0.7373], ["O", 0.7346, 0.7744, 0.6841], ["O", 0.2902, 0.6155, 0.8516], ["O", 0.8128, 0.3773, 0.7464], ["Ti", 0.3007, 0.2865, 0.5243], ["O", 0.9679, 0.1564, 0.654], ["O", 0.8627, 0.0148, 0.7178], ["O", 0.4925, 0.9767, 0.8027], ["O", 0.098, 0.9269, 0.5775], ["O", 0.6075, 0.8468, 0.6096], ["O", 0.862, 0.5154, 0.5896], ["Al", 0.96, 0.9052, 0.5508], ["Al", 0.5067, 0.1181, 0.7792], ["Al", 0.3722, 0.5142, 0.643], ["O", 0.1999, 0.2373, 0.4822], ["Al", 0.6494, 0.1176, 0.9233], ["Ti", 0.1989, 0.0166, 0.5326], ["O", 0.6623, 0.7999, 0.8623], ["O", 0.7552, 0.1647, 0.8855], ["O", 0.1602, 0.808, 0.8832], ["O", 0.393, 0.4164, 0.8902], ["O", 0.2681, 0.8215, 0.8044], ["Al", 0.5973, 0.6326, 0.5227], ["O", 0.5259, 0.0621, 0.4917], ["O", 0.6707, 0.8368, 0.7645], ["O", 0.4216, 0.2086, 0.813], ["O", 0.8707, 0.8826, 0.9844], ["Al", 0.2865, 0.1683, 0.8439], ["O", 0.4231, 0.4456, 0.69], ["O", 0.4045, 0.4094, 0.6053], ["Al", 0.1115, 0.162, 0.6717], ["O", 0.0917, 0.7013, 0.7934], ["O", 0.6636, 0.1635, 0.7785], ["O", 0.7341, 0.534, 0.665], ["O", 0.7136, 0.0784, 0.9698], ["O", 0.5327, 0.5197, 0.495], ["Ti", 0.3297, 0.956, 0.672], ["Al", 0.7765, 0.1368, 0.8271], ["Ti", 0.1732, 0.5701, 0.5275], ["O", 0.0124, 0.1937, 0.8718], ["O", 0.4635, 0.2639, 0.54], ["O", 0.4539, 0.151, 0.7272], ["O", 0.2546, 0.3319, 0.8334], ["O", 0.6477, 0.3576, 0.6012], ["O", 0.0359, 0.9837, 0.5064], ["Al", 0.2362, 0.3818, 0.8898], ["Al", 0.5016, 0.3727, 0.9257], ["O", 0.4823, 0.231, 0.6537], ["Al", 0.0942, 0.2826, 0.8342], ["Al", 0.8795, 0.2645, 0.8891], ["O", 0.8585, 0.7557, 0.8103], ["O", 0.7013, 0.7075, 0.4945], ["O", 0.933, 0.7564, 0.5617], ["Al", 0.4338, 0.6235, 0.8246], ["O", 0.2902, 0.3327, 0.7502], ["Al", 0.2054, 0.8194, 0.5912], ["O", 0.0479, 0.7279, 0.9607], ["O", 0.6369, 0.6071, 0.9852], ["O", 0.871, 0.8647, 0.4696], ["Al", 0.3642, 0.5745, 0.9012], ["Al", 0.2533, 0.9262, 0.8996], ["O", 0.8701, 0.4216, 0.8938], ["Al", 0.8366, 0.1049, 0.6735], ["O", 0.1548, 0.1454, 0.8109], ["O", 0.2443, 0.5826, 0.6641], ["O", 0.0804, 0.4471, 0.7105], ["O", 0.0306, 0.5281, 0.5384], ["O", 0.8359, 0.2863, 0.8295], ["O", 0.8247, 0.4616, 0.9734], ["O", 0.7041, 0.2437, 0.4968], ["O", 0.9111, 0.6318, 0.7291], ["O", 0.8246, 0.9733, 0.5607], ["O", 0.2548, 0.4341, 0.5364], ["Al", 0.5467, 0.7418, 0.7462], ["O", 0.4993, 0.6176, 0.8748], ["O", 0.0901, 0.1807, 0.727], ["Ti", 0.7225, 0.4997, 0.6113], ["O", 0.4806, 0.7242, 0.5449], ["O", 0.0111, 0.6296, 0.6419], ["O", 0.4399, 0.4935, 0.7934], ["O", 0.9126, 0.8642, 0.8929], ["O", 0.264, 0.6993, 0.4974], ["O", 0.2307, 0.2764, 0.6743], ["O", 0.0841, 0.9375, 0.7612], ["O", 0.2779, 0.0081, 0.4843], ["O", 0.3776, 0.3563, 0.4623], ["O", 0.5539, 0.7821, 0.9415], ["Al", 0.1341, 0.3292, 0.7393], ["Al", 0.4751, 0.9049, 0.9208], ["Ti", 0.6267, 0.8793, 0.6714], ["O", 0.4013, 0.6141, 0.954], ["Ti", 0.5071, 0.2926, 0.5993], ["Ti", 0.7527, 0.9847, 0.7568], ["O", 0.0912, 0.4147, 0.8685], ["O", 0.1435, 0.0073, 0.929], ["O", 0.4807, 0.0039, 0.6566], ["O", 0.2421, 0.1567, 0.555], ["Al", 0.3696, 0.3538, 0.7972], ["O", 0.2287, 0.224, 0.8979], ["Al", 0.0291, 0.7746, 0.9102], ["O", 0.6267, 0.4437, 0.9161], ["O", 0.393, 0.8413, 0.8792], ["O", 0.1666, 0.6742, 0.5748], ["Ti", 0.8309, 0.759, 0.8649]]}, "structure_after_r2scan": {"lattice_angstrom": [[11.361, 0.0, 0.0], [0.0, 11.361, 0.0], [0.0, 0.0, 31.951]], "sites_fractional": [["Ge", 0.9778, 0.9704, 0.4512], ["Ge", 0.259, 0.2777, 0.4342], ["Ge", 0.9867, 0.4944, 0.437], ["Ge", 0.217, 0.6967, 0.4417], ["Ge", 0.4346, 0.0003, 0.456], ["Ge", 0.7785, 0.2856, 0.4503], ["Ge", 0.482, 0.4725, 0.4457], ["Ge", 0.7495, 0.7817, 0.4474], ["Ge", 0.118, 0.3828, 0.3927], ["Ge", 0.3668, 0.1228, 0.3985], ["Ge", 0.1174, 0.8644, 0.4046], ["Ge", 0.378, 0.6165, 0.4], ["Ge", 0.6313, 0.3742, 0.4023], ["Ge", 0.8748, 0.1261, 0.4074], ["Ge", 0.6082, 0.9014, 0.4054], ["Ge", 0.8601, 0.6369, 0.4022], ["Ge", 0.9955, 0.2419, 0.3559], ["Ge", 0.2431, 0.9923, 0.3566], ["Ge", 0.9952, 0.7468, 0.356], ["Ge", 0.2529, 0.5031, 0.3527], ["Ge", 0.5035, 0.2477, 0.3569], ["Ge", 0.7491, 0.9993, 0.358], ["Ge", 0.5068, 0.7559, 0.3582], ["Ge", 0.7483, 0.5022, 0.3561], ["Ge", 0.125, 0.125, 0.3111], ["Ge", 0.375, 0.375, 0.3111], ["Ge", 0.125, 0.625, 0.3111], ["Ge", 0.375, 0.875, 0.3111], ["Ge", 0.625, 0.125, 0.3111], ["Ge", 0.875, 0.375, 0.3111], ["Ge", 0.625, 0.625, 0.3111], ["Ge", 0.875, 0.875, 0.3111], ["Ge", 0.0, 0.0, 0.2667], ["Ge", 0.25, 0.25, 0.2667], ["Ge", 0.0, 0.5, 0.2667], ["Ge", 0.25, 0.75, 0.2667], ["Ge", 0.5, 0.0, 0.2667], ["Ge", 0.75, 0.25, 0.2667], ["Ge", 0.5, 0.5, 0.2667], ["Ge", 0.75, 0.75, 0.2667], ["Ge", 0.125, 0.375, 0.2222], ["Ge", 0.375, 0.125, 0.2222], ["Ge", 0.125, 0.875, 0.2222], ["Ge", 0.375, 0.625, 0.2222], ["Ge", 0.625, 0.375, 0.2222], ["Ge", 0.875, 0.125, 0.2222], ["Ge", 0.625, 0.875, 0.2222], ["Ge", 0.875, 0.625, 0.2222], ["Ge", 0.0, 0.25, 0.1778], ["Ge", 0.25, 0.0, 0.1778], ["Ge", 0.0, 0.75, 0.1778], ["Ge", 0.25, 0.5, 0.1778], ["Ge", 0.5, 0.25, 0.1778], ["Ge", 0.75, 0.0, 0.1778], ["Ge", 0.5, 0.75, 0.1778], ["Ge", 0.75, 0.5, 0.1778], ["Ge", 0.125, 0.125, 0.1333], ["Ge", 0.375, 0.375, 0.1333], ["Ge", 0.125, 0.625, 0.1333], ["Ge", 0.375, 0.875, 0.1333], ["Ge", 0.625, 0.125, 0.1333], ["Ge", 0.875, 0.375, 0.1333], ["Ge", 0.625, 0.625, 0.1333], ["Ge", 0.875, 0.875, 0.1333], ["Ge", 0.004, 0.0027, 0.0895], ["Ge", 0.2444, 0.255, 0.0837], ["Ge", 0.0055, 0.4996, 0.087], ["Ge", 0.2486, 0.7543, 0.0869], ["Ge", 0.4967, 0.999, 0.0854], ["Ge", 0.7527, 0.2471, 0.0897], ["Ge", 0.4979, 0.4982, 0.0895], ["Ge", 0.7412, 0.7586, 0.0904], ["Ge", 0.1292, 0.3909, 0.0334], ["Ge", 0.361, 0.1152, 0.0378], ["Ge", 0.1247, 0.8844, 0.0413], ["Ge", 0.3727, 0.6225, 0.0441], ["Ge", 0.6245, 0.3691, 0.0468], ["Ge", 0.8776, 0.1229, 0.0457], ["Ge", 0.6123, 0.8644, 0.0402], ["Ge", 0.8745, 0.6362, 0.051], ["Ge", 0.0021, 0.2416, 0.9974], ["Ge", 0.2182, 0.0161, 0.9845], ["Ge", 0.9725, 0.7768, 0.0048], ["Ge", 0.2952, 0.5002, 0.9831], ["Ge", 0.4915, 0.2544, 0.0005], ["Ge", 0.7654, 0.9805, 0.0059], ["Ge", 0.5115, 0.7015, 0.9904], ["Ge", 0.7382, 0.5193, 0.0123], ["Al", 0.5868, 0.1747, 0.5199], ["O", 0.0392, 0.3404, 0.7835], ["Al", 0.8913, 0.385, 0.7903], ["O", 0.4942, 0.7432, 0.7996], ["O", 0.3324, 0.94, 0.9482], ["Al", 0.7549, 0.4912, 0.9227], ["O", 0.1631, 0.7098, 0.714], ["O", 0.7328, 0.019, 0.6424], ["O", 0.6314, 0.6099, 0.5757], ["Al", 0.9627, 0.5074, 0.8662], ["Ti", 0.3239, 0.7124, 0.6872], ["Al", 0.6094, 0.8683, 0.8132], ["Al", 0.6052, 0.6982, 0.8975], ["O", 0.2261, 0.4951, 0.9302], ["Al", 0.7608, 0.6287, 0.7054], ["O", 0.7132, 0.9892, 0.8121], ["O", 0.2113, 0.0471, 0.6615], ["O", 0.8861, 0.0844, 0.7875], ["O", 0.5454, 0.3597, 0.739], ["O", 0.2992, 0.8926, 0.5519], ["Al", 0.1773, 0.8133, 0.7562], ["O", 0.409, 0.379, 0.9747], ["O", 0.8944, 0.3898, 0.464], ["O", 0.9566, 0.2321, 0.9429], ["O", 0.6406, 0.9969, 0.7176], ["O", 0.9133, 0.5245, 0.8129], ["Al", 0.3714, 0.8055, 0.5142], ["O", 0.7106, 0.1963, 0.6928], ["O", 0.286, 0.0191, 0.8562], ["Al", 0.5293, 0.7156, 0.5963], ["Ti", 0.9807, 0.6281, 0.5813], ["Ti", 0.6916, 0.9889, 0.5887], ["O", 0.2864, 0.827, 0.6375], ["Ti", 0.3764, 0.2871, 0.6971], ["O", 0.4013, 0.6405, 0.731], ["O", 0.547, 0.0178, 0.9005], ["Ti", 0.6834, 0.2878, 0.7401], ["O", 0.9745, 0.6545, 0.8783], ["O", 0.5395, 0.2238, 0.9455], ["Ti", 0.0825, 0.5885, 0.6864], ["Al", 0.5633, 0.1139, 0.6863], ["O", 0.2978, 0.8689, 0.7192], ["Al", 0.3678, 0.9085, 0.8291], ["O", 0.4261, 0.8474, 0.466], ["O", 0.7468, 0.6363, 0.901], ["O", 0.5018, 0.7996, 0.6949], ["O", 0.6123, 0.12, 0.5722], ["O", 0.1376, 0.1623, 0.9788], ["Ti", 0.0406, 0.0792, 0.77], ["O", 0.4419, 0.6459, 0.6341], ["Al", 0.1824, 0.7221, 0.8357], ["Al", 0.4911, 0.5064, 0.7349], ["Al", 0.0883, 0.1548, 0.9202], ["O", 0.1154, 0.5784, 0.4634], ["Al", 0.9418, 0.6563, 0.7824], ["O", 0.6223, 0.5998, 0.7343], ["O", 0.7352, 0.7737, 0.6842], ["O", 0.2867, 0.6129, 0.8507], ["O", 0.8013, 0.3849, 0.7471], ["Ti", 0.3014, 0.2928, 0.5247], ["O", 0.9674, 0.1561, 0.6534], ["O", 0.8713, 0.0018, 0.7149], ["O", 0.4859, 0.9738, 0.8025], ["O", 0.0959, 0.933, 0.577], ["O", 0.6066, 0.8472, 0.6096], ["O", 0.8584, 0.5191, 0.5859], ["Al", 0.9606, 0.9113, 0.5491], ["Al", 0.504, 0.1192, 0.7819], ["Al", 0.3695, 0.5106, 0.6401], ["O", 0.1971, 0.2462, 0.4838], ["Al", 0.6443, 0.1148, 0.9215], ["Ti", 0.1995, 0.0256, 0.5311], ["O", 0.6575, 0.8014, 0.8603], ["O", 0.7478, 0.1633, 0.8822], ["O", 0.1523, 0.8064, 0.8813], ["O", 0.3869, 0.4113, 0.8892], ["O", 0.2664, 0.8197, 0.8029], ["Al", 0.5937, 0.6386, 0.5207], ["O", 0.5327, 0.0577, 0.4922], ["O", 0.6683, 0.8219, 0.7634], ["O", 0.4104, 0.2063, 0.8136], ["O", 0.8685, 0.8785, 0.9841], ["Al", 0.2757, 0.1678, 0.844], ["O", 0.4166, 0.4457, 0.6878], ["O", 0.4006, 0.3997, 0.6046], ["Al", 0.1116, 0.1616, 0.6706], ["O", 0.0901, 0.6992, 0.7919], ["O", 0.6498, 0.1861, 0.7858], ["O", 0.7345, 0.5375, 0.6619], ["O", 0.7155, 0.0697, 0.9658], ["O", 0.5278, 0.5249, 0.4941], ["Ti", 0.3299, 0.9546, 0.6712], ["Al", 0.7692, 0.1384, 0.8235], ["Ti", 0.1731, 0.5757, 0.526], ["O", 0.0075, 0.1894, 0.8717], ["O", 0.4654, 0.2638, 0.5391], ["O", 0.4592, 0.1477, 0.7288], ["O", 0.244, 0.3309, 0.8327], ["O", 0.6464, 0.3581, 0.6], ["O", 0.0365, 0.9874, 0.5048], ["Al", 0.228, 0.3802, 0.8893], ["Al", 0.4938, 0.3646, 0.9251], ["O", 0.4904, 0.2291, 0.6549], ["Al", 0.0825, 0.282, 0.8331], ["Al", 0.8742, 0.2613, 0.8877], ["O", 0.8602, 0.7645, 0.8088], ["O", 0.6974, 0.7139, 0.4928], ["O", 0.9324, 0.7622, 0.5601], ["Al", 0.4307, 0.619, 0.824], ["O", 0.2878, 0.3304, 0.7494], ["Al", 0.2031, 0.8256, 0.5895], ["O", 0.0466, 0.7298, 0.9599], ["O", 0.633, 0.606, 0.9832], ["O", 0.8699, 0.868, 0.4691], ["Al", 0.3601, 0.5701, 0.9009], ["Al", 0.2438, 0.9249, 0.8995], ["O", 0.8605, 0.4182, 0.8921], ["Al", 0.8382, 0.1013, 0.6738], ["O", 0.1442, 0.145, 0.8095], ["O", 0.2414, 0.5815, 0.6605], ["O", 0.0811, 0.4436, 0.7071], ["O", 0.029, 0.5338, 0.5363], ["O", 0.8438, 0.2828, 0.8274], ["O", 0.8209, 0.4649, 0.9709], ["O", 0.7043, 0.2464, 0.4962], ["O", 0.903, 0.6308, 0.7298], ["O", 0.8238, 0.9772, 0.5608], ["O", 0.2555, 0.4423, 0.5369], ["Al", 0.5422, 0.734, 0.7447], ["O", 0.495, 0.6153, 0.8742], ["O", 0.0879, 0.1813, 0.7258], ["Ti", 0.7207, 0.5024, 0.6085], ["O", 0.4785, 0.7315, 0.5436], ["O", 0.0081, 0.6283, 0.6397], ["O", 0.435, 0.4897, 0.7921], ["O", 0.9032, 0.8626, 0.8923], ["O", 0.2607, 0.7062, 0.4964], ["O", 0.2362, 0.2703, 0.673], ["O", 0.0845, 0.936, 0.7595], ["O", 0.2847, 0.02, 0.4851], ["O", 0.3768, 0.3587, 0.4622], ["O", 0.5467, 0.7839, 0.9406], ["Al", 0.1326, 0.329, 0.7382], ["Al", 0.467, 0.9066, 0.9204], ["Ti", 0.6267, 0.8773, 0.6712], ["O", 0.3967, 0.6123, 0.9532], ["Ti", 0.5092, 0.2874, 0.5988], ["Ti", 0.7668, 0.9585, 0.7549], ["O", 0.0819, 0.4128, 0.8682], ["O", 0.1325, 0.0022, 0.929], ["O", 0.483, 0.0025, 0.6587], ["O", 0.243, 0.1639, 0.5557], ["Al", 0.3613, 0.3518, 0.7975], ["O", 0.2212, 0.2218, 0.8974], ["Al", 0.0223, 0.7751, 0.9097], ["O", 0.621, 0.4312, 0.9152], ["O", 0.3849, 0.8418, 0.879], ["O", 0.1641, 0.6799, 0.5734], ["Ti", 0.8255, 0.7575, 0.8635]]}, "definitions": "The barrier for holes is the channel's valence edge less the insulator's, and that for electrons is the insulator's conduction edge less the channel's. By our own rule, the glass's valence edge passes over one filled level for every 20 anions, which in oxides usually puts it 0.2 to 0.7 eV under the highest, and with nitrogen can put it further. Its conduction edge passes over up to as many empty levels that are spread over fewer than ten atoms.", "run_times": ["r²SCAN and HSE06 on the channel's crystal in our DFT code (8 atoms): 44 s on 16 vCPUs (Intel Xeon).", "melt, quench and vibrations of the glass with PET-MAD, 6 runs (114 atoms): 2,612 to 3,048 s each on 4 vCPUs (AMD EPYC).", "r²SCAN relaxation of the glass in our DFT code, 6 runs (114 atoms): 104 to 600 s each on 16 vCPUs (AMD EPYC, Intel Xeon).", "levels of the glass in our DFT code, once with HSE06 and twice with dielectric-dependent PBE0, 6 runs (114 atoms): 201 to 953 s each on 16 vCPUs (AMD EPYC).", "melt and quench of the insulator on the channel with PET-MAD, 10 runs (247 atoms): 846 to 2,100 s each on 16 vCPUs (AMD EPYC, Intel Xeon).", "r²SCAN relaxation of the stack in our DFT code, 10 runs (247 atoms): 188 to 564 s each on 16 vCPUs (AMD EPYC, Intel Xeon)."]}